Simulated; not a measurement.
{"formula": "Ti6Ir7Ga16", "space_group": "Fm-3m", "property": "Bader charges", "method": {"name": "r²SCAN, with Bader's analysis of the density", "program": "our DFT code", "known_error": "In our tests on over 100 crystals, our DFT code's and VASP's mean charges of an element differed by 0.01 e in the median, and by about 0.3 e at most, in perchlorates, where our DFT code's match a calculation with all the electrons."}, "notes": ["Sites are numbered by element in the order of the structure's list, and are given only where an element's atoms differ by 0.05 e or more.", "A Bader charge is not an oxidation state: in a salt it's usually smaller, and in an alloy it also counts how the atoms share the space.", "Our own script averages the atoms' charges, and gives any maximum of the density on a bond between two like atoms of a non-metal or metalloid to those atoms.", "Electrons between the atoms, as in an electride, count as an atom's unless the density has a maximum there.", "The values leave out spin–orbit coupling."], "values": {"mean_charges_e": {"Ti": 1.27, "Ir": -1.63, "Ga": 0.24}, "charges_of_unlike_sites_e": {"Ir1": -1.5, "Ir2": -1.66, "Ga1": 0.53, "Ga2": -0.05}, "mean_basin_volumes_Å3": {"Ti": 11.8, "Ir": 22.1, "Ga": 13.8}}, "structure": {"cell": {"a": 12.125}, "sites": [["Ti", "24e", 0.3164, 0, 0], ["Ir", "4a", 0, 0, 0], ["Ir", "24d", 0, 0.25, 0.25], ["Ga", "32f", 0.1224, 0.1224, 0.1224], ["Ga", "32f", 0.3491, 0.3491, 0.3491]], "relaxed_in": "r²SCAN", "starting_structure": "a calculated one from the Materials Project"}, "ground_state": {"method": "r²SCAN", "program": "our DFT code", "energy_above_hull_meV_per_atom": 74, "magnetic_order": "none"}, "run_times": {"this_property": ["Our DFT code, r²SCAN single point with Bader charges (29 atoms, 6×6×6 k-mesh): 30 s on 16 vCPUs (AMD EPYC)."]}}